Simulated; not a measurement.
{"formula": "SrIrGe", "space_group": "P6_3/mmc", "property": "electric field gradients and quadrupole couplings", "method": {"name": "r²SCAN", "program": "dft", "known_error": "These runs use's own PAW data, which differ from the ground state's."}, "notes": ["The gradients are for atoms at rest. Vzz is the tensor's principal value of largest size. A coupling is the size of eQVzz/h, for the isotope's tabulated quadrupole moment Q (Stone, IAEA, INDC(NDS)-0833, 2021).", "Spin–orbit coupling is left out, which can move the gradients at and beside Ir. In our tests it moved some heavy elements' by next to nothing, and Bi's in Bi₂Se₃ by over half."], "caution": "Some of these results are doubtful; see the notes after them.", "structure": {"cell": {"a": 4.172, "c": 9.411}, "sites": [["Sr", "2a", 0, 0, 0], ["Ir", "2c", "1/3", "2/3", 0.25], ["Ge", "2d", "1/3", "2/3", 0.75]], "relaxed_in": "r²SCAN", "starting_structure": "a calculated one from the Alexandria database"}, "values": {"sites": {"Sr": {"Vzz_1e21_V_per_m2": -6.8, "asymmetry": 0.0, "isotope": "87Sr", "quadrupole_coupling_size_MHz": 50.1, "highest_NQR_line_MHz": 8.36}, "Ir": {"Vzz_1e21_V_per_m2": 13.3, "asymmetry": 0.0, "Vzz_axis": "along c", "isotope": "191Ir", "quadrupole_coupling_size_MHz": 263, "highest_NQR_line_MHz": 131}, "Ge": {"Vzz_1e21_V_per_m2": 12.5, "asymmetry": 0.0, "isotope": "73Ge", "quadrupole_coupling_size_MHz": 59.4, "highest_NQR_line_MHz": 9.9}}}, "ground_state": {"method": "r²SCAN", "program": "dft", "energy_above_hull_meV_per_atom": 48, "magnetic_order": "none"}, "notes_on_the_results": {"notes": ["By Löwdin's projections in the DFT code, Ir's d orbitals hold 8.18 electrons, and dxy + dx²−y² − (dxz + dyz)/2 − dz² is −0.24, with z along the axis of Vzz. These counts move charge from anions to cations, so they compare only between sites with like neighbours, and to about 0.03 electron. A positive imbalance makes Vzz more positive, but uneven p orbitals, which aren't counted, often outweigh it.", "The gradient at Ir is less sure than the known error says.", "At Sr and Ge, a coarser mesh of k-points may change the gradient by up to a quarter, or by 0.04 × 10²¹ V/m² where it is small.", "The remaining notes are on the crystal's structure and ground state.", "Another structure of this formula, one from Alexandria in space group P4/nmm, lies 36 meV per atom below the crystal."]}, "run_times": {"this_property": ["r²SCAN single point with electric field gradients (6 atoms, 3,600 k-points): 58 s on 4 vCPUs (Intel Xeon).", "r²SCAN single point with electric field gradients on a coarser k-mesh as a check (6 atoms, 1,575 k-points): 25 s on 4 vCPUs (Intel Xeon).", "r²SCAN single point (6 atoms, 864 k-points): 15 s on 4 vCPUs (Intel Xeon).", "Together these used 6.5 vCPU-minutes."]}}